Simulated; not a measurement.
{"material": "amorphous Si₅₆Zr₂₃Sr₁₆Mg₅ oxynitride with 54% N", "nominal_atomic_percent": {"Mg": 2.08, "N": 31.59, "O": 26.91, "Si": 23.24, "Sr": 6.64, "Zr": 9.55}, "how_its_cells_were_made": "The learned potential PET-MAD-S 1.6 cooled 6 melts of about 101 atoms (starting temperature 3900 to 4300 K) at 85 to 95 K/ps, with its pressure corrected to DFT's, to 45% of their starting temperature, and then to 300 K in a few ps. VASP, in r²SCAN+rVV10 without spin, then relaxed each glass's atoms and volume at 0 K. Springs kept the hot anions from pairing. So fast a quench leaves more disorder than a real glass has, and the composition may really crystallise or unmix.", "cell": "Number 6 of 6. One cell's values scatter about the glass's.", "atoms_in_the_cell": {"Mg": 3, "N": 32, "O": 27, "Si": 23, "Sr": 6, "Zr": 10}, "structure": {"method": "A learned potential's quench, last relaxed in r²SCAN+rVV10 by our DFT code.", "cubic_cell_side_angstrom": 10.906, "positions_angstrom": {"Mg": [[2.98, 8.74, 5.3], [3.24, 3.4, 10.49], [10.57, 3.09, 0.27]], "N": [[4.03, 3.59, 8.57], [3.22, 3.9, 5.69], [8.46, 4.95, 4.64], [1.7, 9.84, 3.6], [5.3, 5.51, 6.69], [7.02, 9.11, 2.17], [4.05, 8.36, 7.28], [9.38, 3.36, 6.79], [2.12, 6.46, 2.37], [7.09, 7.8, 8.1], [8.4, 5.05, 0.57], [9.6, 8.63, 7.11], [10.82, 7.99, 4.55], [8.8, 9.54, 9.65], [9.69, 9.7, 3.13], [10.87, 10.7, 5.63], [3.89, 0.7, 3.41], [2.99, 0.05, 5.72], [2.57, 8.12, 9.38], [4.15, 2.77, 1.39], [10.59, 7.88, 1.28], [1.47, 1.88, 7.17], [7.39, 7.67, 4.95], [6.73, 7.3, 0.26], [4.39, 7.79, 2.17], [0.02, 4.22, 1.98], [6.73, 6.3, 2.62], [3.76, 6.8, 4.86], [10.84, 0.86, 0.8], [6.69, 3.35, 8.14], [1.36, 8.35, 6.77], [5.44, 9.65, 5.01]], "O": [[7.34, 0.57, 3.14], [5.68, 4.74, 0.73], [5.56, 5.91, 9.25], [4.24, 5.01, 2.92], [9.21, 7.16, 9.74], [9.11, 6.72, 2.95], [10.05, 0.39, 7.84], [8.96, 2.39, 9.4], [2.79, 0.5, 0.83], [10.36, 6.09, 6.54], [5.15, 8.7, 9.78], [1.27, 1.64, 4.07], [2.19, 5.04, 10.71], [0.18, 4.06, 5.09], [2.63, 6.01, 7.28], [6.51, 3.42, 2.82], [3.45, 10.7, 8.59], [8.15, 0.03, 0.76], [9.43, 2.24, 3.91], [0.97, 10.88, 9.62], [1.52, 2.47, 10.35], [8.17, 10.76, 5.97], [8.58, 5.01, 8.66], [10.64, 4.89, 10.15], [8.79, 2.49, 1.34], [5.21, 1.48, 5.81], [5.49, 0.44, 1.14]], "Si": [[3.87, 9.14, 8.81], [10.15, 7.96, 2.96], [1.42, 0.95, 10.88], [4.59, 0.19, 5.03], [9.75, 4.73, 5.77], [3.7, 5.48, 6.02], [5.16, 3.93, 2.14], [0.17, 9.69, 4.27], [2.53, 7.59, 7.75], [9.55, 10.29, 6.65], [4.08, 1.14, 1.77], [5.44, 4.53, 8.14], [10.79, 7.67, 6.23], [2.33, 0.4, 4.13], [7.83, 6.39, 3.97], [6.02, 7.77, 1.97], [6.19, 7.43, 9.47], [6.85, 10.73, 1.78], [6.98, 5.74, 1.01], [9.17, 5.51, 10.04], [3.64, 6.59, 3.15], [8.67, 8.25, 8.5], [8.37, 3.45, 8.18]], "Sr": [[3.84, 6.53, 10.89], [6.77, 2.57, 10.74], [2.04, 3.88, 3.47], [1.24, 4.31, 8.31], [2.09, 8.98, 1.32], [7.14, 2.71, 5.17]], "Zr": [[10.88, 2.06, 5.76], [0.79, 5.84, 1.03], [1.6, 10.78, 7.51], [9.09, 4.04, 2.63], [7.35, 9.64, 4.44], [9.49, 0.9, 2.43], [9.7, 0.44, 9.85], [5.74, 7.54, 6.28], [8.73, 8.61, 0.59], [3.58, 2.39, 6.88]]}}, "density": {"method": "The volume that VASP's r²SCAN+rVV10 gave after the learned potential's quench.", "known_error": "It was 4% from the measured density (root mean square) in 45 oxide glasses and dense films.", "g_per_cm3": 3.89}, "thermal_conductivity": {"method": "Calculated by the harmonic theory of Allen and Feldman, in r²SCAN+rVV10 without spin, by our plane-wave PAW DFT code. That relaxed the cell's atoms again at its volume, to 0.003 eV/Å, and found its force constants by perturbation theory, at 500 eV and Γ. They were interpolated to 4×4×4 wavevectors, with the long-ranged forces of the Born charges. A mode's diffusivity sums its couplings to the others by the heat flux, and we gave that sum's delta function a Gaussian's standard deviation of 1.4 meV, which is four spacings of the lower half of the modes. The modes have Bose–Einstein statistics, and the structure is frozen at every temperature. Anharmonicity, the long free paths of sound waves, any electrons' heat and a film's interfaces are left out.", "known_error": "It usually reads low, and it failed its check on films. For about 55 bulk oxide glasses at room temperature, it gave a median 0.8 of the measured value, and 0.65 to 1.1 for eight in ten. About a quarter of those were measured as diffusivities, which we multiplied by our own heat capacities. For 19 oxide and nitride films the median was 0.8 too, but that range was 0.5 to 1.6, and it predicted the changes between one laboratory's films no better than assuming none. In–Zn and In–Ga–Zn oxides read 0.45 to 0.75, and no oxide of Hf or Zr could be checked. Other temperatures are nearly unchecked, and the cold values can be much lower still, as Si₃N₄'s was at 100 K.", "at_300_k_w_per_m_k": 0.802, "along_x_y_and_z_at_300_k_w_per_m_k": [0.845, 0.809, 0.752], "by_temperature_w_per_m_k": {"100 K": 0.379, "150 K": 0.538, "200 K": 0.653, "250 K": 0.738, "300 K": 0.802, "400 K": 0.888, "500 K": 0.94, "600 K": 0.973}}, "dielectric_response": {"method": "Perturbation theory in r²SCAN+rVV10 by our DFT code, on a shifted 2×2×2 mesh, with the ions' part from the harmonic modes at Γ. One soft mode can dominate that part in a cell.", "known_error": "These weren't themselves checked against measurements. In 356 oxide cells both constants were a median 2% above those of a method in VASP, whose static constant erred by about 25% against measured oxides. That one was 1.6 to 1.8 times too high for five of nine films with much La or Zr, and only 0.4 to 0.6 of the four highest measured constants, those of Nb₂O₅, SrTa₂O₆, LaLuO₃ and a bismuth borate.", "electronic_dielectric_constant": 4.13, "static_dielectric_constant": 12.6, "mean_born_charges_e": {"Mg": 2.05, "N": -2.58, "O": -2.16, "Si": 3.24, "Sr": 2.56, "Zr": 4.48}}, "run_times": ["r²SCAN+rVV10 relaxation, perturbation theory with a field and Allen–Feldman sums in our DFT code (101 atoms): 468 s on 16 vCPUs (AMD EPYC)."]}